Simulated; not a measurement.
{"material": "amorphous Al₅₉Y₂₂Ta₁₉ oxide", "family": "amorphous high-κ oxides", "design": {"base": "Al", "second": "Ta", "second_percent": 19, "third": "Y", "third_percent": 22, "fourth": null, "fourth_percent": 0, "nitrogen": 0}, "nominal_atomic_percent": {"Al": 21.93, "O": 62.83, "Ta": 7.06, "Y": 8.18}, "method": "One cell of this glass, which learned potentials quenched from the melt and DFT then relaxed. One cell's values scatter about the glass's. Springs kept the hot anions from pairing. So fast a quench leaves more disorder than a real glass has, and the composition may really crystallise or unmix. VASP then calculated the cells in r²SCAN+rVV10 at one k-point, without spin. A cell counts as relaxed if no force is over 0.15 eV/Å. A learned potential proposes how the ions follow a strain or a field, and directions in which it slides are pinned. That can leave one cell's modulus a fifth too high. The moduli are Voigt's averages, an upper bound. Neighbours are counted within 1.32 times the cation's usual distance to its three nearest anions, and their means are over the cations. The mean bond length averages each kind of bond's median. The formation energy is from the elements' crystals and molecules, whose runs had their own cutoff and k-meshes, with no correction. The electrons' responses are plain r²SCAN's. The spectrum is of independent electrons on a finer mesh, with the empty bands raised by HSE06's shift. Tauc's line is fitted where α is 30,000 to 200,000 per cm, and no gap is given where it ends well below the cells' lowest transitions. The index is at 633 nm, from ε∞ in a finite field, with that spectrum's dispersion.", "check_against_measurements": {"summary": "Against measurements on dense films and bulk glasses of oxides and oxynitrides, this method's mean error, and its root-mean-square error in a change, were: density 1% low and 5% (45 cases); Young's modulus 18% low and 21% (29 cases); index 1% high and 3% (34 cases); dielectric constant κ 3% low and 37% (76 cases); Tauc gap 13% low and 23% (31 cases, and 1 with no value). Over amorphous materials of all sorts, they were 1% high and 2% for 50 bond lengths, and 1% high and 13% for 53 coordination numbers. No formation energy or thermal conductivity was compared.", "properties": {"density": {"bar": "met", "least_change_taken_as_resolved": "12%"}, "Young's modulus": {"bar": "missed, with an error in a change of 21% (23% among films), against a bar of 11% and 64% for predicting no change", "least_change_taken_as_resolved": "26%"}, "refractive index": {"bar": "missed, with an error in a change of 4.1% among films, against a bar of 3.5% and 19% for predicting no change", "least_change_taken_as_resolved": "7%"}, "dielectric constant κ": {"bar": "missed, with an error in a change of 37% (45% among films), against a bar of 15% and 90% for predicting no change", "least_change_taken_as_resolved": "57%"}, "Tauc gap": {"bar": "missed, with an error in a change of 23%, against a bar of 9% and 39% for predicting no change", "least_change_taken_as_resolved": "26%"}, "mean bond length": {"bar": "missed, with an error in a change of 2.7% among films, against a bar of 2% and 22% for predicting no change", "least_change_taken_as_resolved": "4%"}, "mean coordination number": {"bar": "missed, with an error in a change of 13% (15% among films), against a bar of 10% and 69% for predicting no change", "least_change_taken_as_resolved": "17%"}}}, "atoms_in_the_cell": {"Al": 21, "O": 61, "Ta": 7, "Y": 8}, "density_g_per_cm3": 4.881, "youngs_modulus_gpa": 124.214, "mean_coordination": 5.25, "mean_bond_length_angstrom": 1.984, "formation_energy_ev_per_atom": -3.323, "static_dielectric_constant": 11.449, "refractive_index": 1.835, "tauc_gap_ev": 5.405, "bulk_modulus_gpa": 94.979, "shear_modulus_gpa": 48.444, "electronic_dielectric_constant": 3.284, "hse06_gap_between_levels_at_gamma_ev": 4.808, "failures": [], "structure_from_the_learned_potential": {"cubic_cell_side_angstrom": 10.611, "positions_angstrom": {"Al": [[10.345, 2.864, 10.289], [0.602, 8.595, 4.481], [3.991, 8.872, 0.601], [8.289, 7.418, 3.268], [0.014, 7.923, 1.79], [3.527, 7.24, 4.166], [7.663, 8.602, 0.726], [5.595, 6.233, 1.925], [2.096, 5.085, 5.646], [6.165, 9.257, 3.148], [4.464, 2.522, 8.247], [8.767, 2.875, 2.184], [7.804, 0.709, 0.99], [5.639, 1.927, 2.979], [7.47, 4.348, 4.73], [7.151, 3.842, 7.442], [3.418, 2.335, 5.331], [2.096, 4.435, 9.337], [10.006, 3.098, 4.932], [4.502, 4.393, 3.683], [6.289, 8.263, 8.577]], "O": [[3.02, 3.017, 9.046], [5.117, 7.153, 7.627], [6.635, 7.663, 2.174], [2.388, 8.262, 8.182], [2.233, 1.04, 5.587], [3.01, 6.64, 5.819], [9.701, 1.647, 9.164], [3.37, 4.056, 5.072], [5.935, 0.366, 3.957], [4.45, 4.709, 1.859], [6.763, 9.988, 8.067], [4.8, 2.053, 1.355], [0.231, 9.612, 1.471], [2.649, 9.9, 10.458], [4.764, 8.855, 9.558], [4.227, 9.938, 6.828], [6.797, 5.324, 0.941], [10.137, 1.656, 6.072], [9.24, 3.746, 0.743], [5.771, 3.571, 8.659], [8.574, 10.027, 10.344], [7.357, 1.852, 7.332], [7.609, 7.81, 7.262], [2.049, 5.156, 7.495], [1.164, 6.868, 1.043], [4.35, 0.957, 9.117], [9.93, 6.726, 6.194], [2.118, 4.13, 0.621], [7.76, 5.991, 4.116], [4.075, 7.156, 1.203], [7.505, 8.647, 4.327], [1.639, 0.219, 8.092], [7.151, 2.188, 1.941], [0.594, 4.261, 5.5], [8.753, 3.542, 3.738], [4.601, 2.065, 6.575], [4.981, 6.118, 3.804], [6.418, 4.857, 6.156], [0.777, 1.615, 0.444], [7.191, 9.942, 1.789], [3.114, 5.918, 9.599], [0.361, 10.363, 4.222], [0.424, 8.941, 6.204], [10.135, 7.685, 3.488], [0.36, 4.151, 9.283], [2.486, 5.843, 3.274], [9.313, 1.209, 1.787], [8.964, 7.5, 1.356], [8.647, 3.799, 6.114], [2.297, 0.661, 2.274], [8.214, 4.674, 8.6], [7.158, 1.503, 10.114], [0.327, 2.338, 3.521], [2.234, 8.454, 3.916], [4.604, 9.645, 2.019], [9.947, 7.167, 8.88], [4.007, 1.956, 3.779], [7.167, 7.654, 9.955], [4.839, 8.522, 4.411], [9.608, 10.076, 7.822], [6.033, 3.5, 3.882]], "Ta": [[2.653, 5.752, 1.401], [9.469, 8.059, 7.355], [0.677, 0.296, 6.362], [3.468, 10.002, 8.515], [3.288, 6.726, 7.861], [0.472, 0.77, 2.543], [8.076, 0.697, 8.666]], "Y": [[3.527, 10.32, 3.791], [6.068, 3.42, 0.275], [10.087, 4.898, 7.379], [3.01, 1.659, 0.381], [0.253, 10.321, 9.95], [8.57, 5.819, 10.372], [6.026, 0.414, 6.175], [6.331, 7.018, 5.51]]}}, "structure_relaxed_by_dft": {"cubic_cell_side_angstrom": 10.62, "positions_angstrom": {"Al": [[10.346, 2.863, 10.295], [0.605, 8.606, 4.491], [3.99, 8.879, 0.589], [8.287, 7.435, 3.277], [0.01, 7.931, 1.804], [3.529, 7.247, 4.176], [7.665, 8.606, 0.727], [5.596, 6.242, 1.932], [2.104, 5.094, 5.665], [6.152, 9.264, 3.141], [4.477, 2.51, 8.243], [8.768, 2.869, 2.189], [7.808, 0.701, 0.988], [5.641, 1.938, 2.978], [7.477, 4.356, 4.732], [7.167, 3.835, 7.445], [3.427, 2.348, 5.34], [2.104, 4.444, 9.349], [10.016, 3.106, 4.934], [4.506, 4.398, 3.695], [6.295, 8.266, 8.582]], "O": [[3.04, 3.032, 9.043], [5.137, 7.164, 7.631], [6.634, 7.671, 2.181], [2.388, 8.262, 8.189], [2.224, 1.075, 5.601], [3.022, 6.647, 5.833], [9.712, 1.643, 9.173], [3.384, 4.071, 5.088], [5.921, 0.367, 3.946], [4.444, 4.727, 1.872], [6.766, 9.984, 8.07], [4.802, 2.082, 1.351], [0.233, 9.622, 1.484], [2.643, 9.894, 10.459], [4.765, 8.866, 9.557], [4.219, 9.949, 6.815], [6.797, 5.332, 0.946], [10.118, 1.649, 6.055], [9.238, 3.743, 0.743], [5.786, 3.561, 8.658], [8.581, 10.028, 10.357], [7.361, 1.848, 7.336], [7.624, 7.802, 7.265], [2.055, 5.163, 7.514], [1.161, 6.876, 1.06], [4.348, 0.952, 9.116], [9.983, 6.726, 6.216], [2.123, 4.132, 0.621], [7.768, 6.0, 4.12], [4.081, 7.164, 1.196], [7.5, 8.669, 4.332], [1.642, 0.221, 8.098], [7.156, 2.174, 1.947], [0.608, 4.252, 5.517], [8.755, 3.536, 3.744], [4.622, 2.053, 6.571], [4.985, 6.128, 3.808], [6.426, 4.856, 6.164], [0.777, 1.621, 0.452], [7.186, 9.945, 1.787], [3.115, 5.925, 9.624], [0.377, 10.378, 4.227], [0.417, 8.961, 6.21], [10.13, 7.71, 3.502], [0.37, 4.148, 9.299], [2.488, 5.859, 3.29], [9.319, 1.21, 1.777], [8.966, 7.511, 1.371], [8.656, 3.809, 6.119], [2.306, 0.676, 2.267], [8.234, 4.655, 8.617], [7.166, 1.497, 10.122], [0.32, 2.34, 3.525], [2.236, 8.463, 3.921], [4.597, 9.648, 2.014], [9.946, 7.177, 8.914], [4.007, 1.975, 3.781], [7.168, 7.658, 9.966], [4.839, 8.534, 4.408], [9.61, 10.077, 7.836], [6.045, 3.516, 3.874]], "Ta": [[2.662, 5.754, 1.404], [9.485, 8.064, 7.373], [0.673, 0.303, 6.353], [3.456, 10.009, 8.503], [3.304, 6.729, 7.876], [0.477, 0.779, 2.527], [8.085, 0.688, 8.672]], "Y": [[3.525, 10.338, 3.795], [6.084, 3.42, 0.261], [10.105, 4.893, 7.393], [3.02, 1.658, 0.374], [0.262, 10.331, 9.955], [8.577, 5.824, 10.385], [6.049, 0.387, 6.161], [6.329, 7.024, 5.524]]}}, "run_times": ["melt and quench on the learned potential PET-MAD-S 1.6 (with VASP's single points, to correct its pressure), 6 runs (97 to 102 atoms): 5,419 to 6,479 s each on 4 vCPUs (AMD EPYC).", "r²SCAN+rVV10 relaxation in VASP, 6 runs (97 to 102 atoms): 218 to 726 s each on 16 vCPUs (AMD EPYC, Intel Xeon).", "r²SCAN response to a field in VASP, 4 runs (97 to 102 atoms): 1,010 to 2,643 s each on 16 vCPUs (AMD EPYC, Intel Xeon).", "r²SCAN+rVV10 force constants in VASP, 4 runs (97 to 102 atoms): 568 to 1,007 s each on 16 vCPUs (AMD EPYC).", "r²SCAN+rVV10 elastic constants in VASP, 6 runs (97 to 102 atoms): 800 to 1,006 s each on 16 vCPUs (AMD EPYC).", "HSE06 levels in VASP, 4 runs (97 to 102 atoms): 146 to 179 s each on 16 vCPUs (AMD EPYC, Intel Xeon).", "r²SCAN optical spectrum in VASP, 4 runs (97 to 102 atoms): 421 to 939 s each on 16 vCPUs (AMD EPYC, Intel Xeon)."]}